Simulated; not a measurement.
{"formula": "NiV2(PO4)3", "space_group": "P-1", "property": "relaxed structure and formation energy", "method": {"name": "r²SCAN+U (U = 2.4 eV on Ni and 1 eV on V)", "program": "dft", "known_error": "On oxides and halides with a U in our tests, it missed measured formation enthalpies by 0.03 eV per atom and volumes by 1% on average. Its competing phases and elements may have used any of our builds. Put on one zero, their energies agreed within 0.13 meV per atom in nine of ten, but about one magnetic run in fifty ended in another state."}, "notes": ["A learned potential took the relaxation's first steps, and DFT finished it. No distortion of lower symmetry was looked for, except any that an order of spins or orbitals brings, so the crystal may be unstable against one.", "The hull is built from a list of measured and predicted phases of these elements, in the same method. Most of those were relaxed by a learned potential and then loosely by DFT, which in a few left the potential's cell as it was.", "The energies of the metals with a U, and of O₂, F₂ and Cl₂, each have a shift that is fitted to measured formation enthalpies.", "A label such as Ni1 counts that element's sites, in the structure's order.", "The crystal's structure is within 0.1 Å of space group R-3c.", "The formation energy is relative to Ni's fitted energy, V's fitted energy, black P (measured enthalpies usually start from red P or else from white P, which lies higher) and O₂'s fitted energy.", "Our list of phases has no other structure of this formula, so none was compared.", "The relaxed crystal is itself among the listed phases, one from the Materials Project.", "In our tests on oxides, the gap in r²SCAN with a U missed measured ones by 0.5 eV on average, and was about as often too wide as too narrow.", "r²SCAN+U can choose the wrong magnetic order, or give one to a crystal that really has none.", "With a U, an order of the d orbitals can distort a crystal far more than it really does."], "caution": "Some of these results are doubtful; see the notes after them.", "structure": {"cell": {"a": 8.34, "b": 8.362, "c": 8.396, "alpha": 61.01, "beta": 61.29, "gamma": 61.26}, "sites": [["Ni", "1a", 0, 0, 0], ["Ni", "1h", 0.5, 0.5, 0.5], ["V", "2i", 0.1426, 0.1386, 0.14], ["V", "2i", 0.3566, 0.3573, 0.357], ["P", "2i", 0.044, 0.7493, 0.4569], ["P", "2i", 0.25, 0.543, 0.9564], ["P", "2i", 0.4563, 0.0433, 0.7485], ["O", "2i", 0.0073, 0.8122, 0.6139], ["O", "2i", 0.0542, 0.9083, 0.2579], ["O", "2i", 0.0914, 0.7414, 0.9465], ["O", "2i", 0.1162, 0.3228, 0.4987], ["O", "2i", 0.1858, 0.3851, 0.9916], ["O", "2i", 0.2445, 0.5873, 0.4364], ["O", "2i", 0.2583, 0.0523, 0.9054], ["O", "2i", 0.3219, 0.4961, 0.1165], ["O", "2i", 0.387, 0.9935, 0.1842], ["O", "2i", 0.4126, 0.5615, 0.7577], ["O", "2i", 0.4404, 0.2429, 0.5857], ["O", "2i", 0.4956, 0.1168, 0.3236]], "relaxed_in": "r²SCAN+U (U = 2.4 eV on Ni and 1 eV on V)", "before_relaxation": {"source": "a calculated one from the Materials Project", "space_group": "R-3c", "cell": {"a": 8.615, "c": 20.584}, "sites": [["Ni", "6b", 0, 0, 0], ["V", "12c", 0, 0, 0.142], ["P", "18e", 0.2937, 0, 0.25], ["O", "36f", 0.0044, 0.1969, 0.3116], ["O", "36f", 0.0166, 0.1822, 0.9244]]}}, "values": {"formation_energy_eV_per_atom": -2.381, "energy_above_hull_meV_per_atom": 20, "band_gap_eV": 0.22, "gap_is_direct": true, "least_direct_gap_eV": 0.22, "density_g_per_cm3": 3.48, "volume_Å3_per_atom": 11.81, "magnetic_order": "ferrimagnetic", "kind_of_order_is_decided_in_this_method": true, "net_moment_μB_per_formula_unit": 3.0, "dimensions_of_bonding": 3, "is_polar": false, "nearest_neighbours_Å": {"P–O": 1.5, "V–O": 1.86, "Ni–O": 2.09}, "neighbours": {"Ni1": "6 O (2 at 2.09 and 4 at 2.12 Å) [NiO₆ octahedron, angles 75 to 105°]", "Ni2": "6 O (4 at 2.14 and 2 at 2.16 Å)", "V1": "6 O at 1.92 to 2.05 Å [VO₆ octahedron, angles 79 to 97°]", "V2": "6 O (3 at 1.86, 2 at 1.98 and 1 at 1.99 Å) [VO₆ octahedron, angles 79 to 98°]", "P1, P2 and P3": "4 O at 1.50 to 1.56 Å", "O1, O4, O5, O8, O9 and O12": "1 P at 1.50 to 1.54 Å and 1 V at 1.86 to 1.96 Å (P–O–V 153 to 154°)", "O2, O3, O6, O7, O10 and O11": "1 P at 1.53 to 1.56 Å, 1 V at 1.98 to 2.05 Å and 1 Ni at 2.09 to 2.16 Å"}, "shortest_distances_of_other_pairs_Å": {"Ni–V": 2.85}, "lowest_mixture_of_other_formulas": [{"formula": "VPO4", "space_group": "Cmcm", "share_of_atoms": 0.333, "formation_energy_eV_per_atom": -2.574, "structure_is_from": "the Materials Project"}, {"formula": "Ni(VO)2(PO4)2", "space_group": "P2_1/c", "share_of_atoms": 0.278, "formation_energy_eV_per_atom": -2.372, "structure_is_from": "the Materials Project"}, {"formula": "Ni2P2O7", "space_group": "P2_1/c", "share_of_atoms": 0.204, "formation_energy_eV_per_atom": -2.1, "structure_is_from": "the Materials Project"}, {"formula": "VP2O7", "space_group": "P-1", "share_of_atoms": 0.185, "formation_energy_eV_per_atom": -2.462, "structure_is_from": "Alexandria"}], "energy_above_that_mixture_meV_per_atom": 20}, "notes_on_the_results": {"notes": ["The crystal's relaxation began in space group R-3c with 36 atoms in the primitive cell, and didn't keep that symmetry.", "Through its 6 O, each Ni shares faces with 2 V, and corners with 6 P. Through its 6 O, each V shares a face with 1 Ni, and corners with 6 P. Through its 4 O, each P shares corners with 2 Ni and 4 V.", "Occupations of the d shells' natural orbitals, out of 1 for each spin, with U = 2.4 eV on Ni and 1 eV on V: Ni2, majority 1.00 × 5 and minority 1.00 × 2, 0.99, 0.11, 0.10; Ni1, majority 1.00 × 4, 0.99 and minority 1.00 × 3, 0.11 × 2; V2, majority 0.99, 0.32, 0.30, 0.27, 0.24 and minority 0.27, 0.26, 0.17, 0.16, 0.10; V1, majority 0.99, 0.93, 0.24, 0.21, 0.14 and minority 0.21, 0.19, 0.10, 0.08, 0.06.", "The electrons with a U may settle in several states, and this is the lowest that a search found in this cell. The orbitals with a U have less symmetry than the starting structure, and the atoms were free to follow.", "The band gap is direct, at the zone-boundary point k = (0.5, 0, 0.5). Both edges of the gap belong to the majority spin. Here k is in the reciprocal axes of the conventional cell."]}, "run_times": {"relaxation_and_ground_state": ["The learned potential PET-OMat, first guess at the structure, which DFT may not use (36 atoms): 11 s on 4 vCPUs (AMD EPYC).", "r²SCAN+U single point (36 atoms, 3×3×3 k-mesh, spin-polarised): 82 s on 4 vCPUs (AMD EPYC).", "r²SCAN+U search for the lowest filling of the orbitals, 4 runs (36 atoms, spin-polarised, light settings): from 50 s (8 k-points) to 26 min (9 k-points) on 4 vCPUs (AMD EPYC), summing to 48 min.", "r²SCAN+U single point, 3 runs (36 atoms, 3×3×3 k-mesh, spin-polarised): 40 to 81 s each on 4 vCPUs (AMD EPYC), summing to 3.3 min.", "r²SCAN+U single point, 28 runs: from 12 s (36 atoms, 24 k-points, spin-polarised) to 3.4 min (72 atoms, 32 k-points, spin-polarised, light settings) on 16 vCPUs (AMD EPYC), summing to 25 min.", "r²SCAN+U relaxation, 9 runs (36 atoms, spin-polarised): from 71 s (98 k-points, 6 steps) to 10 min (105 k-points, 20 steps) on 16 vCPUs (AMD EPYC), summing to 41 min.", "r²SCAN+U single point with band energies, 2 runs (36 atoms, 6×6×6 k-mesh, spin-polarised): 1.8 min (bands at 53 k-points) and 2.8 min (bands at 229 k-points) on 16 vCPUs (AMD EPYC).", "Together these used 22 vCPU-hours."]}}